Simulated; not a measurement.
{"formula": "Zr2TiN3", "space_group": "Immm", "property": "Bader charges", "method": {"name": "r²SCAN, with Bader's analysis of the density", "program": "our DFT code", "known_error": "In our tests on over 100 crystals, our DFT code's and VASP's mean charges of an element differed by 0.01 e in the median, and by about 0.3 e at most, in perchlorates, where our DFT code's match a calculation with all the electrons."}, "notes": ["A Bader charge is not an oxidation state: in a salt it's usually smaller, and in an alloy it also counts how the atoms share the space.", "Our own script averages the atoms' charges, and gives any maximum of the density on a bond between two like atoms of a non-metal or metalloid to those atoms.", "Electrons between the atoms, as in an electride, count as an atom's unless the density has a maximum there."], "values": {"mean_charges_e": {"Zr": 2.03, "Ti": 1.76, "N": -1.94}, "mean_basin_volumes_Å3": {"Zr": 11.0, "Ti": 8.6, "N": 12.3}}, "structure": {"cell": {"a": 3.17, "b": 4.494, "c": 9.503}, "sites": [["Zr", "4i", 0, 0, 0.3354], ["Ti", "2a", 0, 0, 0], ["N", "2d", 0.5, 0, 0.5], ["N", "4j", 0.5, 0, 0.1604]], "relaxed_in": "r²SCAN", "starting_structure": "a calculated one from the Alexandria database"}, "ground_state": {"method": "r²SCAN", "program": "our DFT code", "energy_above_hull_meV_per_atom": 63, "magnetic_order": "none"}, "run_times": {"this_property": ["Our DFT code, r²SCAN single point with Bader charges (6 atoms, 1,296 k-points): 18 s on 4 vCPUs (AMD EPYC)."]}}